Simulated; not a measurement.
{"formula": "V3Mo3Ru", "space_group": "P2_1/m", "property": "relaxed structure and formation energy", "method": {"name": "r²SCAN", "program": "dft", "known_error": "On alloys and other crystals with few anions or none in our tests, it missed measured formation enthalpies by 0.05 eV per atom and volumes by 1.5% on average. Its competing phases and elements may have used any of our builds. Put on one zero, their energies agreed within 0.13 meV per atom in nine of ten, but about one magnetic run in fifty ended in another state."}, "notes": ["A learned potential took the relaxation's first steps, and DFT finished it. No distortion of lower symmetry was looked for, except any that an order of spins or orbitals brings, so the crystal may be unstable against one.", "The hull is built from a list of measured and predicted phases of these elements, in the same method. Most of those were relaxed by a learned potential and then loosely by DFT, which in a few left the potential's cell as it was.", "In our tests the cohesive energies of 22 transition metals missed by 0.4 eV per atom on average, and a compound carries its elements' errors in proportion.", "The states at the Fermi level are averaged over about 0.1 eV.", "A label such as V1 counts that element's sites, in the structure's order.", "The formation energy is relative to bcc V, bcc Mo and hcp Ru.", "Our list of phases has no other structure of this formula, so none was compared."], "values": {"formation_energy_eV_per_atom": -0.181, "energy_above_hull_meV_per_atom": 52, "cohesive_energy_eV_per_atom": 5.5, "band_gap_eV": 0.0, "states_at_fermi_level_per_eV_per_atom": 0.53, "unenhanced_sommerfeld_coefficient_mJ_per_K2_per_mol_of_atoms": 1.25, "density_g_per_cm3": 9.01, "volume_Å3_per_atom": 14.26, "magnetic_order": "none", "dimensions_of_bonding": 3, "is_polar": false, "nearest_neighbours_Å": {"V–Ru": 2.59, "V–Mo": 2.61, "Mo–Ru": 2.62}, "neighbours": {"V1": "7 Mo (3 at 2.61 to 2.69 and 4 at 3.04 Å), 3 Ru (2 at 2.65 and 1 at 3.10 Å) and 4 V (3 at 2.66 and 1 at 3.02 Å)", "V2": "5 Mo (4 at 2.61 to 2.64 and 1 at 3.10 Å), 3 Ru (2 at 2.61 and 1 at 2.68 Å) and 6 V (1 at 2.64 and 5 at 3.02 to 3.07 Å)", "V3": "3 Ru (1 at 2.59 and 2 at 3.05 Å), 5 Mo (3 at 2.62 to 2.65 and 2 at 3.00 to 3.05 Å) and 6 V (4 at 2.62 to 2.66 and 2 at 3.03 Å)", "Mo1": "1 Ru at 2.62 Å, 7 V at 2.62 to 3.04 Å and 6 Mo (3 at 2.65 to 2.72 and 3 at 3.09 to 3.13 Å)", "Mo2": "5 V at 2.61 to 2.65 Å, 6 Mo (3 at 2.67 to 2.72 and 3 at 3.09 to 3.13 Å) and 3 Ru (1 at 3.00 and 2 at 3.05 Å)", "Mo3": "5 V (1 at 2.61 and 4 at 3.04 to 3.10 Å), 8 Mo (6 at 2.65 to 2.72 and 2 at 3.11 Å) and 1 Ru at 2.67 Å", "Ru": "9 V (6 at 2.59 to 2.68 and 3 at 3.05 to 3.10 Å) and 5 Mo (2 at 2.62 to 2.67 and 3 at 3.00 to 3.05 Å)"}, "lowest_mixture_of_other_formulas": [{"formula": "V2MoRu", "space_group": "Fm-3m", "share_of_atoms": 0.571, "formation_energy_eV_per_atom": -0.309, "structure_is_from": "the Materials Project"}, {"formula": "VMo2", "space_group": "I4/mmm", "share_of_atoms": 0.429, "formation_energy_eV_per_atom": -0.131, "structure_is_from": "Alexandria"}], "energy_above_that_mixture_meV_per_atom": 52}, "structure": {"cell": {"a": 6.677, "b": 4.303, "c": 7.5, "beta": 112.12}, "sites": [["V", "2e", 0.0708, 0.25, 0.1098], ["V", "2e", 0.3537, 0.25, 0.5336], ["V", "2e", 0.9273, 0.25, 0.3954], ["Mo", "2e", 0.2091, 0.25, 0.8161], ["Mo", "2e", 0.4984, 0.25, 0.2555], ["Mo", "2e", 0.6495, 0.25, 0.9659], ["Ru", "2e", 0.7862, 0.25, 0.6735]], "relaxed_in": "r²SCAN", "before_relaxation": {"source": "a calculated one from the Alexandria database", "space_group": "P2_1/m", "cell": {"a": 6.721, "b": 4.331, "c": 7.536, "beta": 112.2}, "sites": [["V", "2e", 0.0705, 0.25, 0.1094], ["V", "2e", 0.353, 0.25, 0.5337], ["V", "2e", 0.9283, 0.25, 0.3952], ["Mo", "2e", 0.2093, 0.25, 0.816], ["Mo", "2e", 0.4987, 0.25, 0.2556], ["Mo", "2e", 0.6492, 0.25, 0.966], ["Ru", "2e", 0.7858, 0.25, 0.6733]]}}, "notes_on_the_results": {"notes": ["No lower state came from starting with parallel or opposed spins."]}, "run_times": {"relaxation_and_ground_state": ["The learned potential PET-OMat, first guess at the structure, which DFT may not use (14 atoms): 9 s on 4 vCPUs (AMD EPYC).", "r²SCAN single point, 3 runs (14 atoms): from 15 s (168 k-points, light settings) to 18 s (48 k-points, spin-polarised) on 4 vCPUs (AMD EPYC), summing to 48 s.", "r²SCAN single point, 9 runs: from 11 s (14 atoms, 168 k-points, spin-polarised, light settings) to 32 s (28 atoms, 84 k-points, spin-polarised, light settings) on 16 vCPUs (AMD EPYC), summing to 2.7 min.", "r²SCAN relaxation, 2 runs (14 atoms): 18 s (200 k-points, 7 steps) and 35 s (490 k-points, 5 steps) on 16 vCPUs (AMD EPYC).", "r²SCAN single point with band energies (14 atoms, 240 k-points, bands at 324 k-points): 23 s on 16 vCPUs (AMD EPYC).", "Together these used 67 vCPU-minutes."]}}